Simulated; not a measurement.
{"formula": "Sr4Ca5", "space_group": "I4/mmm", "property": "magnetic ground state among collinear orders", "method": {"name": "r²SCAN", "program": "dft", "known_error": "On metals with no moment on V to Ni or in an f shell in our tests, it told rightly whether a magnet has a net moment or is an antiferromagnet in 4 of 7, gave moments to 7 of 18 that have no magnetic order, and made weak magnets' moments several times too large. Its competing phases and elements may have used any of our builds. Put on one zero, their energies agreed within 0.13 meV per atom in nine of ten, but about one magnetic run in fifty ended in another state."}, "notes": ["The moments are spins alone, and a site's is that within a sphere whose radius is about 0.4 of its atom's shortest bond.", "A label such as Ca1 counts that element's sites, in the structure's order."], "caution": "Some of these results are doubtful; see the notes after them.", "structure": {"cell": {"a": 12.277, "c": 5.836}, "sites": [["Sr", "8i", 0.3252, 0, 0], ["Ca", "2a", 0, 0, 0], ["Ca", "8h", 0.3367, 0.3367, 0]], "relaxed_in": "r²SCAN", "starting_structure": "a calculated one from the Alexandria database"}, "values": {"magnetic_order": "ferromagnetic", "kind_of_order_is_decided_in_this_method": false, "net_moment_μB_per_formula_unit": 1.35, "magnetisation_T": 0.036, "site_moments_μB": {"Sr": 0.06, "Ca1": 0.06, "Ca2": 0.06}, "spin_polarisation_at_fermi_level_percent": -20, "list_of_orders": [{"order": "parallel spins", "energy_meV_per_magnetic_atom": 0}, {"order": "no moments", "energy_meV_per_magnetic_atom": 2.7}]}, "ground_state": {"method": "r²SCAN", "program": "dft", "energy_above_hull_meV_per_atom": 26}, "notes_on_the_results": {"notes": ["By their coarse meshes of k-points, the list's energies can be several meV off.", "The polarisation is averaged over about 0.1 eV, and is negative since it favours the minority spin.", "The magnetic order is undecided, since the lowest states are too close to rank with confidence. One of them has no moments, and the values are for another. DFT often gives a metal weak moments that the real one lacks, so this one's may not be real.", "No state is clearly lower than this one, of those found from eight collinear starts. The list's distances and energies, per Sr or Ca atom, are from rougher runs with fewer k-points, on the structure relaxed from parallel spins. With the full k-points, and relaxed only where that promised a gain, the best other state lies 2.1 meV per Sr or Ca atom higher. One rougher run, whose opposed spins are slight within the atomic spheres, ended 0.3 meV per Sr or Ca atom below parallel spins, and isn't counted among the other states."]}}